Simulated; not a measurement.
{"formula": "Li2PuF8", "space_group": "I4/mmm", "property": "Bader charges", "method": {"name": "r²SCAN+U (U = 1 eV on Pu), with Bader's analysis of the density", "program": "our DFT code", "known_error": "In our tests on over 100 crystals, our DFT code's and VASP's mean charges of an element differed by 0.01 e in the median, and by about 0.3 e at most, in perchlorates, where our DFT code's match a calculation with all the electrons."}, "notes": ["A Bader charge is not an oxidation state: in a salt it's usually smaller, and in an alloy it also counts how the atoms share the space.", "Our own script averages the atoms' charges, and gives any maximum of the density on a bond between two like atoms of a non-metal or metalloid to those atoms.", "The values leave out spin–orbit coupling.", "The remaining notes are on the crystal's structure and ground state.", "r²SCAN+U can choose the wrong magnetic order, or give one to a crystal that really has none."], "caution": "The crystal's structure or ground state is in some doubt; see the notes after the results.", "structure": {"cell": {"a": 5.149, "c": 10.052}, "sites": [["Li", "4d", 0, 0.5, 0.25], ["Pu", "2a", 0, 0, 0], ["F", "16m", 0.2336, 0.2336, 0.124]], "relaxed_in": "r²SCAN+U (U = 1 eV on Pu)", "starting_structure": "a guess, made by putting other elements into a structure that a learned potential had relaxed, and scaling its cell"}, "values": {"mean_charges_e": {"Li": 0.94, "Pu": 3.07, "F": -0.62}, "mean_basin_volumes_Å3": {"Li": 3.4, "Pu": 12.9, "F": 14.0}}, "ground_state": {"method": "r²SCAN+U", "program": "our DFT code", "energy_above_hull_meV_per_atom": 116, "magnetic_order": "ferromagnetic", "kind_of_order_is_decided_in_this_method": false}, "notes_on_the_results": {"notes": ["The remaining notes are on the crystal's structure and ground state.", "The ground state's moments on plutonium are the spins alone, without the orbital moments that spin–orbit coupling brings. The real moments on plutonium, and their order, may be quite different, or they may vanish.", "The magnetic order is undecided, since the lowest states are too close to rank with confidence.", "The gap depends on the order: in r²SCAN+U and on the same k-points, another state, with opposed spins and no net moment, has a gap that is 0.13 eV wider.", "An order of the f orbitals shifts atoms by up to 0.04 Å, which is averaged out in the structure that is given."]}, "run_times": {"this_property": ["Our DFT code, r²SCAN+U single point with Bader charges (11 atoms, 288 k-points, spin-polarised): 74 s on 4 vCPUs (Intel Xeon)."]}}